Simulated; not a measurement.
{"formula": "V4MnRh5", "space_group": "P4/mmm", "property": "Bader charges", "method": {"name": "r²SCAN, with Bader's analysis of the density", "program": "our DFT code", "known_error": "In our tests on over 100 crystals, our DFT code's and VASP's mean charges of an element differed by 0.01 e in the median, and by about 0.3 e at most, in perchlorates, where our DFT code's match a calculation with all the electrons."}, "notes": ["Sites are numbered by element in the order of the structure's list, and are given only where an element's atoms differ by 0.05 e or more.", "A Bader charge is not an oxidation state: in a salt it's usually smaller, and in an alloy it also counts how the atoms share the space.", "Our own script averages the atoms' charges, and gives any maximum of the density on a bond between two like atoms of a non-metal or metalloid to those atoms.", "Electrons between the atoms, as in an electride, count as an atom's unless the density has a maximum there.", "The remaining notes are on the crystal's structure and ground state.", "r²SCAN can give a metal moments that are too large, or that the real one lacks, and can choose the wrong order."], "structure": {"cell": {"a": 2.776, "c": 17.772}, "sites": [["V", "2g", 0, 0, 0.1989], ["V", "2g", 0, 0, 0.3996], ["Mn", "1a", 0, 0, 0], ["Rh", "1d", 0.5, 0.5, 0.5], ["Rh", "2h", 0.5, 0.5, 0.1054], ["Rh", "2h", 0.5, 0.5, 0.3008]], "relaxed_in": "r²SCAN", "starting_structure": "a calculated one from the Alexandria database"}, "values": {"mean_charges_e": {"V": 1.11, "Mn": 0.7, "Rh": -1.03}, "charges_of_unlike_sites_e": {"Rh1": -1.09, "Rh2": -0.95, "Rh3": -1.08}, "mean_basin_volumes_Å3": {"V": 9.7, "Mn": 11.2, "Rh": 17.4}}, "ground_state": {"method": "r²SCAN", "program": "our DFT code", "energy_above_hull_meV_per_atom": 36, "magnetic_order": "ferrimagnetic"}, "run_times": {"this_property": ["Our DFT code, r²SCAN single point with Bader charges (20 atoms, 324 k-points, spin-polarised): 2.1 min on 16 vCPUs (AMD EPYC)."]}}